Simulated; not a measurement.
{"formula": "Sr2CeTa2N6", "space_group": "I4/mmm", "property": "spin–orbit splittings at the band edges", "method": {"name": "r²SCAN with spin–orbit coupling", "program": "dft", "known_error": "In our tests on 11 semiconductors with no atom heavier than tellurium, r²SCAN's split-off energies were typically 5% under the measured ones (in Carrier and Wei, arXiv:cond-mat/0403409), while its gaps are usually too narrow, and its spin splittings have had only one test against measurement (Sakano et al., arXiv:1205.3005)."}, "notes": ["The bands, and so the gap, were made self-consistent with spin–orbit coupling, with no atom moved.", "The crystal has an inversion, which with time reversal keeps every level twofold, so no band's spins are split.", "Coordinates of k are in the reciprocal axes of the conventional cell.", "The remaining notes are on the crystal's structure and ground state.", "The gap in r²SCAN is typically 20 to 30% too narrow, by our tests."], "values": {"r²SCAN_gap_without_the_coupling_eV": 1.15, "r²SCAN_gap_with_the_coupling_eV": 1.11, "valence_top_at": "near k = (0.33, 0.33, 0)", "conduction_bottom_at": "zone-boundary point k = (0.5, 0, 0.5)", "valence_spin_splitting_meV": 0, "valence_spin_splitting_coefficient_α_eV_Å": 0, "conduction_spin_splitting_meV": 0, "conduction_spin_splitting_coefficient_α_eV_Å": 0}, "structure": {"cell": {"a": 3.981, "c": 20.696}, "sites": [["Sr", "4e", 0, 0, 0.1866], ["Ce", "2a", 0, 0, 0], ["Ta", "4e", 0, 0, 0.4022], ["N", "4e", 0, 0, 0.3115], ["N", "8g", 0, 0.5, 0.0718]], "relaxed_in": "r²SCAN", "starting_structure": "a calculated one, made by putting other elements into a structure from the Materials Project or the Crystallography Open Database and relaxing it with the learned potential PET-OMat"}, "ground_state": {"method": "r²SCAN", "program": "dft", "energy_above_hull_meV_per_atom": 0, "magnetic_order": "none"}, "notes_on_the_results": {"notes": ["Without the coupling, neither edge is a threefold level that lies clear of the other bands, so no split-off energy is given."]}, "run_times": {"this_property": ["r²SCAN+SOC single point with band energies (11 atoms, 64 k-points, with a search for the band edges over many further k-points): 17 s on 16 vCPUs (Intel Xeon)."]}}